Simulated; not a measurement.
{"formula": "NaBaP3O9", "space_group": "P2_12_12_1", "property": "point defect", "of": {"defect": "K on Ba's site"}, "method": {"name": "r²SCAN supercell at one k-point, searched from several starting structures in PBEsol, corrected for its size, and set against HSE06's band edges", "program": "VASP 6.6.1, with our DFT code for the band edges and the permittivity, and pydefect 0.10.1 for the correction", "known_error": "Twenty-four acceptors' levels were 0.26 eV from measured ones on average, and mostly too deep; formation energies were 0.5 eV off for Schottky and Frenkel pairs, nearly all in halides, and a like calculation of neutral oxygen vacancies was 0.8 eV off."}, "notes": ["Charges from +1 to −1 were calculated, in a supercell of 112 atoms whose images lie 11.5 Å apart. There, at one mean-value k-point, away from Γ, VASP relaxed eight defect structures with PBEsol, and then, with r²SCAN, the best at each charge that the defect held. A relaxation stops, often at its first step in the second functional, once it is predicted to gain under 4 meV more in the first or 8 meV in the second, and that gain is counted. One that runs out of steps may have up to 50 meV left. The size correction (after Kumagai and Oba) uses a static permittivity of 5.9 to 6.4 by axis.", "Only the nearest neighbours are listed, so longer bonds may be left out.", "The remaining notes are on the crystal's structure and ground state.", "The gap in r²SCAN is typically 20 to 30% too narrow, by our tests."], "caution": "Some of these results are doubtful; see the notes after them.", "structure": {"cell": {"a": 5.773, "b": 11.09, "c": 12.32}, "sites": [["Na", "4a", 0.102, 0.0245, 0.3647], ["Ba", "4a", 0.0965, 0.3925, 0.4176], ["P", "4a", 0.09, 0.2996, 0.6854], ["P", "4a", 0.1022, 0.6512, 0.6438], ["P", "4a", 0.115, 0.9121, 0.6292], ["O", "4a", 0.0106, 0.0611, 0.9275], ["O", "4a", 0.0218, 0.999, 0.5481], ["O", "4a", 0.0846, 0.1805, 0.7593], ["O", "4a", 0.0816, 0.4028, 0.7766], ["O", "4a", 0.1062, 0.7785, 0.58], ["O", "4a", 0.1224, 0.8038, 0.8846], ["O", "4a", 0.1576, 0.062, 0.1807], ["O", "4a", 0.169, 0.3741, 0.1943], ["O", "4a", 0.1845, 0.6931, 0.1271]], "relaxed_in": "r²SCAN", "starting_structure": "a measured one from the Crystallography Open Database"}, "values": {"stable_charges": null, "transition_levels": null, "formation_energy_with_fermi_level_at_valence_band_top_eV": null, "formation_energy_with_fermi_level_in_mid_gap_eV": null}, "ground_state": {"method": "r²SCAN", "program": "our DFT code", "energy_above_hull_meV_per_atom": 0, "magnetic_order": "none"}, "notes_on_the_results": {"notes": ["The band edges are HSE06's, by our DFT code, 7.5 eV apart. Aligned by the mean electrostatic potential, HSE06's valence-band top lies 0.85 eV below r²SCAN's, and its conduction-band bottom 0.31 eV above r²SCAN's, whose gap is 6.29 eV with the supercell's settings. Unless it is said below, a deep level stays put while those edges move, so its depth changes by that edge's shift.", "The defect's levels aren't settled, since at a charge of +1 a run didn't finish or didn't settle.", "The study goes on without counting those runs of the defect, so none of the numbers below is settled. That leaves no calculated state at a charge of +1, though one there may be stable. It may lie far lower, so any formation energy below may be far too high, and any charge beyond those that were calculated is a guess. As the Fermi level rises through the gap, the defect's charge goes from 0 to −1. (0/−1) lies 2.07 eV above the valence-band top and 5.39 eV below the conduction-band bottom: its hole traps itself on a pair of O that were 2.58 Å apart. That comes from the closed shell's own orbital, counted from the band edge, which avoids the self-interaction that spreads such a carrier. This level moves with that edge, so HSE06's shift is no part of its depth.", "At a charge of −1, it has 8 O at 2.70 to 3.12 Å, where Ba had 8 O at 2.67 to 3.03 Å. At a charge of 0 the defect has the trapped hole. It is shared by two O, which close from 2.58 to 2.37 Å and hold 67% and 28% of its orbital.", "Formation energy, not settled: −0.98 eV with the Fermi level in mid-gap (0.68 eV at the valence-band top and −4.71 eV at the conduction-band bottom), under the conditions of growth that favour the defect most, with chemical potentials, counted from the elements at 0 K, of −4.19 eV for K and −8.61 eV for Ba, in equilibrium with O₂ gas at 1000 K and 1 bar, solid NaPO₃ from the Materials Project and solid K₂P₄O₁₁ from our own calculations. Where the energy is below zero, the defect would form until it had moved the Fermi level.", "At a charge of 0 the defect can capture an electron from the conduction-band bottom, which frees 5.39 eV. Its luminescence isn't settled, since its levels aren't, so these numbers are only for information. The atoms then move, by 3.7 amu^½ Å in mass-weighted distance, and give 1.51 eV to phonons, so the emission peaks at 3.88 eV. Of that relaxation, 0.38 eV is the correction for the cell's size, mostly for the ions' polarisation beyond it. The motion and its forces are only those within the cell. By the forces that set off that motion, the phonons' mean energy is 85 meV, and so the Huang–Rhys factor is 18. That makes the band 0.84 eV wide at half its height in the cold, and 0.88 eV at 300 K. The two states' parabolas cross 2.5 eV up, which is the classical barrier to capture without light. Any error in HSE06's gap passes into these energies.", "At a charge of +1 at least one starting structure didn't settle, or rearranged the whole cell, and is left out."]}, "run_times": {"this_property": ["Our DFT code, r²SCAN single point (56 atoms, 12 k-points): 51 s on 4 vCPUs (AMD EPYC).", "Our DFT code, HSE06 single point with band energies (56 atoms, 8 k-points, bands at 2 k-points): 4.3 min on 32 vCPUs (AMD EPYC).", "Our DFT code, r²SCAN single point with band energies (56 atoms, 45 k-points, bands at 4 k-points): 24 s on 16 vCPUs (AMD EPYC).", "Our DFT code, r²SCAN DFPT Γ-point phonons, permittivity and Born charges with their ground state (56 atoms, 12 k-points, further k-points of its own for the field's response): 4.7 min on 16 vCPUs (AMD EPYC).", "pydefect, finite-size charge corrections, 16 runs: 2 to 4 s each on 4 vCPUs (AMD EPYC), summing to 43 s.", "Its runs, timed or not, include those on the perfect crystal, and any on an element, but not those behind its hull of competing phases."]}}